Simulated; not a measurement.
{"material": "amorphous Ga₀.₉Ba₀.₁O₁.₄₅ on 4H-SiC", "family": "amorphous insulators on GaN and silicon carbide", "design": {"channel": "4H-SiC", "host": "Ga", "guest": "Ba", "share": 0.1, "nitrogen": 0}, "what": "one periodic stack of amorphous Ga₀.₉Ba₀.₁O₁.₄₅ and 4H-SiC(0001), with two interfaces", "formula": "Ba5Ga42C120H24O80Si120", "method": "Quenched from the melt with the learned potential PET-MAD, and partly relaxed in r²SCAN with the channel's inner planes held. The barriers use this stack's line-up, HSE06 edges for the channel, and dielectric-dependent PBE0 edges for the vibrating glass. The channel is two mirrored halves, whose backs are capped with hydrogen and face each other across a gap.", "check_against_measurements": {"summary": "Barriers for holes were compared with 18 photoemission values from three groups, mostly of simple oxides on GaN. A change of insulator within one group's values was 0.63 eV off, against 1.03 eV for predicting no change, but among the metal oxides alone it was hardly better than predicting no change. Barriers for electrons failed the same check (1.6 eV off, no better than no change), and oxynitrides, the interface's own dipole and the other properties are unchecked.", "properties": {"barrier for holes": {"bar": "missed, with an error in a change of 0.63 eV, where 0.5 was allowed and predicting no change gives 1.03", "least_change_taken_as_resolved": "0.65 eV"}}, "failed": {"barrier for electrons": "an error in a change of 1.63 eV, against a bar of 0.50 and 1.60 for predicting no change"}}, "known_limit": "Against 12 measured cases on GaN and SiC, ten of this method's conduction edges were within about 0.8 eV, as often high as low. MgO's was about 3 eV too low, and that of an oxide of Al and Ti 1.5 eV too high. So a change in the barrier for electrons between insulators was no better than predicting none.", "caveats": ["By our own rule, a cell is partly crystallised if its cations' strongest Bragg peak is over half a perfect crystal's. Glassy ones have 0.15 to 0.4 of it, and some lie between.", "The hybrid's gaps of these glasses can miss those of real films by about 2 eV either way. Silica's is 9.9 eV against a measured 8.9 (Afanas'ev and Stesmans, 2000), and MgO's barriers on GaN are 2.3 eV for holes and 0.1 for electrons, against a measured 1.2 and 2.8 (Supardan and colleagues, 2019)."], "quench_ps": 13.8, "partly_crystallised": false, "strongest_bragg_peak_of_the_cations": 0.178, "barriers_ev": {"electrons": -1.035, "holes": 2.996}, "r2scan_gap_at_one_k_point_ev": 1.15, "largest_force_left_ev_angstrom": 0.085, "structure_from_learned_potential": {"lattice_angstrom": [[9.228, 5.328, 0.0], [-9.228, 5.328, 0.0], [0.0, 0.0, 47.082]], "sites_fractional": [["Si", 0.9988, 0.503, 0.5829], ["Si", 0.1674, 0.8321, 0.5822], ["Si", 0.9984, 0.0026, 0.5825], ["Si", 0.1688, 0.3327, 0.5822], ["Si", 0.3311, 0.663, 0.5815], ["Si", 0.3294, 0.1622, 0.5821], ["Si", 0.4984, 0.5006, 0.5818], ["Si", 0.6682, 0.8327, 0.5818], ["Si", 0.4988, 0.0005, 0.5815], ["Si", 0.6679, 0.3323, 0.5818], ["Si", 0.8294, 0.6621, 0.5825], ["Si", 0.8295, 0.1628, 0.5822], ["C", 0.1656, 0.6658, 0.5685], ["C", 0.3317, 0.9983, 0.5682], ["C", 0.1654, 0.1657, 0.5684], ["C", 0.3325, 0.4984, 0.568], ["C", 0.4996, 0.8321, 0.5694], ["C", 0.4986, 0.3318, 0.5698], ["C", 0.666, 0.6654, 0.5684], ["C", 0.8327, 0.9995, 0.5682], ["C", 0.666, 0.1659, 0.5681], ["C", 0.8328, 0.4994, 0.5684], ["C", 0.9982, 0.8326, 0.5704], ["C", 0.9993, 0.3335, 0.5705], ["Si", 0.1663, 0.6664, 0.5286], ["Si", 0.3329, 0.9996, 0.5285], ["Si", 0.1663, 0.1664, 0.5286], ["Si", 0.3331, 0.4996, 0.5284], ["Si", 0.4999, 0.8331, 0.5289], ["Si", 0.4996, 0.333, 0.5291], ["Si", 0.6666, 0.6664, 0.5286], ["Si", 0.8333, 1.0, 0.5285], ["Si", 0.6666, 0.1666, 0.5284], ["Si", 0.8334, 0.5, 0.5286], ["Si", 0.9995, 0.8332, 0.5293], ["Si", 0.9998, 0.3335, 0.5293], ["C", 0.1667, 0.5, 0.5153], ["C", 0.3333, 0.8333, 0.5153], ["C", 0.1667, 1.0, 0.5153], ["C", 0.3333, 0.3333, 0.5153], ["C", 0.5, 0.6667, 0.5153], ["C", 0.5, 0.1667, 0.5153], ["C", 0.6667, 0.5, 0.5153], ["C", 0.8333, 0.8333, 0.5153], ["C", 0.6667, 1.0, 0.5153], ["C", 0.8333, 0.3333, 0.5153], ["C", 0.0, 0.6667, 0.5153], ["C", 0.0, 0.1667, 0.5153], ["Si", 0.1667, 0.5, 0.4751], ["Si", 0.3333, 0.8333, 0.4751], ["Si", 0.1667, 1.0, 0.4751], ["Si", 0.3333, 0.3333, 0.4751], ["Si", 0.5, 0.6667, 0.4751], ["Si", 0.5, 0.1667, 0.4751], ["Si", 0.6667, 0.5, 0.4751], ["Si", 0.8333, 0.8333, 0.4751], ["Si", 0.6667, 1.0, 0.4751], ["Si", 0.8333, 0.3333, 0.4751], ["Si", 0.0, 0.6667, 0.4751], ["Si", 0.0, 0.1667, 0.4751], ["C", 0.1667, 0.6667, 0.4617], ["C", 0.3333, 0.0, 0.4617], ["C", 0.1667, 0.1667, 0.4617], ["C", 0.3333, 0.5, 0.4617], ["C", 0.5, 0.8333, 0.4617], ["C", 0.5, 0.3333, 0.4617], ["C", 0.6667, 0.6667, 0.4617], ["C", 0.8333, 0.0, 0.4617], ["C", 0.6667, 0.1667, 0.4617], ["C", 0.8333, 0.5, 0.4617], ["C", 0.0, 0.8333, 0.4617], ["C", 0.0, 0.3333, 0.4617], ["Si", 0.1667, 0.6667, 0.4216], ["Si", 0.3333, 0.0, 0.4216], ["Si", 0.1667, 0.1667, 0.4216], ["Si", 0.3333, 0.5, 0.4216], ["Si", 0.5, 0.8333, 0.4216], ["Si", 0.5, 0.3333, 0.4216], ["Si", 0.6667, 0.6667, 0.4216], ["Si", 0.8333, 0.0, 0.4216], ["Si", 0.6667, 0.1667, 0.4216], ["Si", 0.8333, 0.5, 0.4216], ["Si", 0.0, 0.8333, 0.4216], ["Si", 0.0, 0.3333, 0.4216], ["C", 1.0, 0.5, 0.4084], ["C", 0.1667, 0.8333, 0.4084], ["C", 0.0, 0.0, 0.4084], ["C", 0.1667, 0.3333, 0.4084], ["C", 0.3333, 0.6667, 0.4084], ["C", 0.3333, 0.1667, 0.4084], ["C", 0.5, 0.5, 0.4084], ["C", 0.6667, 0.8333, 0.4084], ["C", 0.5, 1.0, 0.4084], ["C", 0.6667, 0.3333, 0.4084], ["C", 0.8333, 0.6667, 0.4084], ["C", 0.8333, 0.1667, 0.4084], ["Si", 1.0, 0.5, 0.3681], ["Si", 0.1667, 0.8333, 0.3681], ["Si", 0.0, 0.0, 0.3681], ["Si", 0.1667, 0.3333, 0.3681], ["Si", 0.3333, 0.6667, 0.3681], ["Si", 0.3333, 0.1667, 0.3681], ["Si", 0.5, 0.5, 0.3681], ["Si", 0.6667, 0.8333, 0.3681], ["Si", 0.5, 1.0, 0.3681], ["Si", 0.6667, 0.3333, 0.3681], ["Si", 0.8333, 0.6667, 0.3681], ["Si", 0.8333, 0.1667, 0.3681], ["C", 0.1667, 0.6667, 0.3547], ["C", 0.3333, 0.0, 0.3547], ["C", 0.1667, 0.1667, 0.3547], ["C", 0.3333, 0.5, 0.3547], ["C", 0.5, 0.8333, 0.3547], ["C", 0.5, 0.3333, 0.3547], ["C", 0.6667, 0.6667, 0.3547], ["C", 0.8333, 0.0, 0.3547], ["C", 0.6667, 0.1667, 0.3547], ["C", 0.8333, 0.5, 0.3547], ["C", 0.0, 0.8333, 0.3547], ["C", 0.0, 0.3333, 0.3547], ["H", 0.1667, 0.6667, 0.332], ["H", 0.3333, 0.0, 0.332], ["H", 0.1667, 0.1667, 0.332], ["H", 0.3333, 0.5, 0.332], ["H", 0.5, 0.8333, 0.332], ["H", 0.5, 0.3333, 0.332], ["H", 0.6667, 0.6667, 0.332], ["H", 0.8333, 0.0, 0.332], ["H", 0.6667, 0.1667, 0.332], ["H", 0.8333, 0.5, 0.332], ["H", 0.0, 0.8333, 0.332], ["H", 0.0, 0.3333, 0.332], ["Si", 0.0013, 0.4996, 0.0002], ["Si", 0.1683, 0.8355, 0.0007], ["Si", 0.9982, 0.0007, 0.9983], ["Si", 0.1684, 0.3363, 0.9992], ["Si", 0.3354, 0.6722, 0.0012], ["Si", 0.3348, 0.1645, 0.998], ["Si", 0.5007, 0.5021, 0.999], ["Si", 0.668, 0.8336, 0.0005], ["Si", 0.5034, 0.0014, 0.0009], ["Si", 0.669, 0.3358, 0.9992], ["Si", 0.8367, 0.6679, 0.9999], ["Si", 0.837, 0.17, 0.9995], ["C", 0.1665, 0.6669, 0.0139], ["C", 0.3358, 0.0011, 0.0135], ["C", 0.1683, 0.168, 0.0116], ["C", 0.3348, 0.5024, 0.013], ["C", 0.5027, 0.8352, 0.0141], ["C", 0.5002, 0.3346, 0.0121], ["C", 0.6683, 0.6665, 0.0128], ["C", 0.833, 0.0016, 0.0132], ["C", 0.6697, 0.1694, 0.0131], ["C", 0.8356, 0.5011, 0.0134], ["C", 0.0008, 0.8358, 0.0134], ["C", 0.0022, 0.3348, 0.0133], ["Si", 0.1662, 0.6664, 0.0536], ["Si", 0.3337, 0.0005, 0.0534], ["Si", 0.167, 0.1668, 0.0524], ["Si", 0.3335, 0.5, 0.0532], ["Si", 0.5006, 0.8338, 0.0538], ["Si", 0.4998, 0.3335, 0.0527], ["Si", 0.667, 0.6664, 0.0532], ["Si", 0.8334, 0.0004, 0.0532], ["Si", 0.6674, 0.1673, 0.0532], ["Si", 0.8337, 0.5002, 0.0533], ["Si", 1.0, 0.834, 0.0532], ["Si", 0.0003, 0.3335, 0.0534], ["C", 0.1667, 0.5, 0.0667], ["C", 0.3333, 0.8333, 0.0667], ["C", 0.1667, 1.0, 0.0667], ["C", 0.3333, 0.3333, 0.0667], ["C", 0.5, 0.6667, 0.0667], ["C", 0.5, 0.1667, 0.0667], ["C", 0.6667, 0.5, 0.0667], ["C", 0.8333, 0.8333, 0.0667], ["C", 0.6667, 1.0, 0.0667], ["C", 0.8333, 0.3333, 0.0667], ["C", 0.0, 0.6667, 0.0667], ["C", 0.0, 0.1667, 0.0667], ["Si", 0.1667, 0.5, 0.107], ["Si", 0.3333, 0.8333, 0.107], ["Si", 0.1667, 1.0, 0.107], ["Si", 0.3333, 0.3333, 0.107], ["Si", 0.5, 0.6667, 0.107], ["Si", 0.5, 0.1667, 0.107], ["Si", 0.6667, 0.5, 0.107], ["Si", 0.8333, 0.8333, 0.107], ["Si", 0.6667, 1.0, 0.107], ["Si", 0.8333, 0.3333, 0.107], ["Si", 0.0, 0.6667, 0.107], ["Si", 0.0, 0.1667, 0.107], ["C", 0.1667, 0.6667, 0.1204], ["C", 0.3333, 0.0, 0.1204], ["C", 0.1667, 0.1667, 0.1204], ["C", 0.3333, 0.5, 0.1204], ["C", 0.5, 0.8333, 0.1204], ["C", 0.5, 0.3333, 0.1204], ["C", 0.6667, 0.6667, 0.1204], ["C", 0.8333, 0.0, 0.1204], ["C", 0.6667, 0.1667, 0.1204], ["C", 0.8333, 0.5, 0.1204], ["C", 0.0, 0.8333, 0.1204], ["C", 0.0, 0.3333, 0.1204], ["Si", 0.1667, 0.6667, 0.1604], ["Si", 0.3333, 0.0, 0.1604], ["Si", 0.1667, 0.1667, 0.1604], ["Si", 0.3333, 0.5, 0.1604], ["Si", 0.5, 0.8333, 0.1604], ["Si", 0.5, 0.3333, 0.1604], ["Si", 0.6667, 0.6667, 0.1604], ["Si", 0.8333, 0.0, 0.1604], ["Si", 0.6667, 0.1667, 0.1604], ["Si", 0.8333, 0.5, 0.1604], ["Si", 0.0, 0.8333, 0.1604], ["Si", 0.0, 0.3333, 0.1604], ["C", 1.0, 0.5, 0.1737], ["C", 0.1667, 0.8333, 0.1737], ["C", 0.0, 0.0, 0.1737], ["C", 0.1667, 0.3333, 0.1737], ["C", 0.3333, 0.6667, 0.1737], ["C", 0.3333, 0.1667, 0.1737], ["C", 0.5, 0.5, 0.1737], ["C", 0.6667, 0.8333, 0.1737], ["C", 0.5, 1.0, 0.1737], ["C", 0.6667, 0.3333, 0.1737], ["C", 0.8333, 0.6667, 0.1737], ["C", 0.8333, 0.1667, 0.1737], ["Si", 1.0, 0.5, 0.2139], ["Si", 0.1667, 0.8333, 0.2139], ["Si", 0.0, 0.0, 0.2139], ["Si", 0.1667, 0.3333, 0.2139], ["Si", 0.3333, 0.6667, 0.2139], ["Si", 0.3333, 0.1667, 0.2139], ["Si", 0.5, 0.5, 0.2139], ["Si", 0.6667, 0.8333, 0.2139], ["Si", 0.5, 1.0, 0.2139], ["Si", 0.6667, 0.3333, 0.2139], ["Si", 0.8333, 0.6667, 0.2139], ["Si", 0.8333, 0.1667, 0.2139], ["C", 0.1667, 0.6667, 0.2273], ["C", 0.3333, 0.0, 0.2273], ["C", 0.1667, 0.1667, 0.2273], ["C", 0.3333, 0.5, 0.2273], ["C", 0.5, 0.8333, 0.2273], ["C", 0.5, 0.3333, 0.2273], ["C", 0.6667, 0.6667, 0.2273], ["C", 0.8333, 0.0, 0.2273], ["C", 0.6667, 0.1667, 0.2273], ["C", 0.8333, 0.5, 0.2273], ["C", 0.0, 0.8333, 0.2273], ["C", 0.0, 0.3333, 0.2273], ["H", 0.1667, 0.6667, 0.25], ["H", 0.3333, 0.0, 0.25], ["H", 0.1667, 0.1667, 0.25], ["H", 0.3333, 0.5, 0.25], ["H", 0.5, 0.8333, 0.25], ["H", 0.5, 0.3333, 0.25], ["H", 0.6667, 0.6667, 0.25], ["H", 0.8333, 0.0, 0.25], ["H", 0.6667, 0.1667, 0.25], ["H", 0.8333, 0.5, 0.25], ["H", 0.0, 0.8333, 0.25], ["H", 0.0, 0.3333, 0.25], ["O", 0.7961, 0.4675, 0.7964], ["O", 0.82, 0.8261, 0.6609], ["O", 0.5002, 0.6596, 0.6616], ["O", 0.316, 0.6436, 0.616], ["Ga", 0.9967, 0.8372, 0.6721], ["O", 0.5227, 0.218, 0.9138], ["O", 0.455, 0.2602, 0.709], ["O", 0.7224, 0.6772, 0.8185], ["Ba", 0.1694, 0.1678, 0.7138], ["O", 0.1675, 0.0052, 0.6618], ["O", 0.1706, 0.3571, 0.9642], ["O", 0.895, 0.5949, 0.7357], ["O", 0.6652, 0.8299, 0.9653], ["Ga", 0.427, 0.0792, 0.9411], ["Ga", 0.4854, 0.8405, 0.9384], ["Ga", 0.7722, 0.07, 0.892], ["Ga", 0.4768, 0.1836, 0.7426], ["Ga", 0.8296, 0.9981, 0.6418], ["Ga", 0.7067, 0.7543, 0.7843], ["Ga", 0.9825, 0.3291, 0.9372], ["Ga", 0.662, 0.6635, 0.6391], ["O", 0.1624, 0.478, 0.9192], ["Ga", 0.1683, 0.911, 0.7991], ["O", 0.3229, 0.3264, 0.6626], ["Ga", 0.1655, 0.1657, 0.6404], ["O", 0.1737, 0.5077, 0.6603], ["O", 0.8104, 0.1429, 0.6169], ["O", 0.4702, 0.6636, 0.922], ["Ga", 0.2178, 0.8463, 0.8947], ["O", 0.4988, 0.1506, 0.6597], ["Ga", 0.0187, 0.5844, 0.7045], ["O", 0.5389, 0.7864, 0.7892], ["O", 0.506, 0.9953, 0.9661], ["Ga", 0.661, 0.1601, 0.6396], ["O", 0.3605, 0.9014, 0.9214], ["Ga", 0.4914, 0.8301, 0.67], ["O", 0.759, 0.9588, 0.8603], ["O", 0.8234, 0.9598, 0.8093], ["O", 0.2929, 0.408, 0.7982], ["Ga", 0.3456, 0.7951, 0.7328], ["O", 0.7508, 0.4278, 0.8493], ["O", 0.1645, 0.8685, 0.7623], ["Ba", 0.7348, 0.1247, 0.7162], ["O", 0.1443, 0.0739, 0.8037], ["O", 0.3388, 0.1518, 0.9637], ["Ga", 0.0121, 0.6727, 0.95], ["O", 0.4684, 0.2612, 0.8189], ["O", 0.1872, 0.3318, 0.617], ["O", 0.04, 0.4714, 0.8579], ["O", 0.9774, 0.1614, 0.7535], ["O", 0.263, 0.7256, 0.8713], ["O", 0.9404, 0.1599, 0.9141], ["Ga", 0.8015, 0.8366, 0.843], ["Ga", 0.6395, 0.6666, 0.9381], ["O", 0.4953, 0.5158, 0.9636], ["Ga", 0.8058, 0.1096, 0.8303], ["O", 0.4981, 0.0145, 0.6159], ["O", 0.9739, 0.8743, 0.7096], ["O", 0.3326, 0.8962, 0.8121], ["Ba", 0.0165, 0.4174, 0.7672], ["Ga", 0.502, 0.9538, 0.7909], ["O", 0.2637, 0.4246, 0.8616], ["O", 0.6707, 0.0029, 0.6624], ["O", 0.8094, 0.6405, 0.6175], ["O", 0.6714, 0.3322, 0.9652], ["Ga", 0.9768, 0.0521, 0.7829], ["Ga", 0.6545, 0.3001, 0.817], ["O", 0.2125, 0.9823, 0.8748], ["O", 0.8553, 0.1783, 0.9646], ["Ga", 0.6839, 0.376, 0.928], ["O", 0.7671, 0.1894, 0.8637], ["Ga", 0.8624, 0.7167, 0.9009], ["O", 0.4696, 0.9917, 0.7528], ["Ga", 0.0013, 0.7995, 0.7423], ["Ga", 0.1516, 0.3986, 0.8304], ["O", 0.6623, 0.9787, 0.9223], ["Ga", 0.3636, 0.6043, 0.7868], ["Ga", 0.9989, 0.3432, 0.6687], ["O", 0.8519, 0.3801, 0.9131], ["O", 0.9808, 0.6468, 0.6681], ["Ga", 0.3181, 0.5226, 0.9453], ["O", 0.9967, 0.1657, 0.6644], ["O", 0.8174, 0.3242, 0.6609], ["O", 0.6589, 0.4977, 0.6635], ["O", 0.6572, 0.1228, 0.8083], ["O", 0.049, 0.7356, 0.8202], ["O", 0.4976, 0.5169, 0.6166], ["O", 0.1796, 0.8292, 0.6171], ["Ga", 0.8396, 0.9987, 0.9422], ["O", 0.9821, 0.9975, 0.9644], ["O", 0.3431, 0.6846, 0.9663], ["Ga", 0.2017, 0.5309, 0.8823], ["O", 0.1782, 0.7513, 0.7141], ["O", 0.6712, 0.2977, 0.75], ["O", 0.8744, 0.7373, 0.8623], ["O", 0.9981, 0.5258, 0.6179], ["O", 0.6321, 0.5868, 0.7609], ["O", 0.6841, 0.3319, 0.6164], ["Ga", 0.3335, 0.4953, 0.6419], ["Ga", 0.1756, 0.6661, 0.6391], ["O", 0.7995, 0.826, 0.9188], ["O", 0.9888, 0.3988, 0.7075], ["Ga", 0.3271, 0.2532, 0.7954], ["O", 0.0285, 0.7124, 0.9117], ["O", 0.997, 0.024, 0.6173], ["O", 0.3089, 0.1417, 0.6167], ["O", 0.2171, 0.5847, 0.8125], ["O", 0.8892, 0.8556, 0.7664], ["O", 0.9852, 0.249, 0.815], ["Ga", 0.8499, 0.6072, 0.8291], ["Ba", 0.3655, 0.2399, 0.8742], ["O", 0.0013, 0.5005, 0.9645], ["Ga", 0.2092, 0.7251, 0.8341], ["Ga", 0.8191, 0.4906, 0.6424], ["Ga", 0.8605, 0.3811, 0.8738], ["O", 0.8416, 0.6618, 0.9649], ["O", 0.5059, 0.8355, 0.7096], ["Ga", 0.3296, 0.9959, 0.6413], ["Ga", 0.4922, 0.3135, 0.6713], ["Ba", 0.6539, 0.6775, 0.7086], ["O", 0.6851, 0.8324, 0.6164], ["Ga", 0.7322, 0.4868, 0.7601], ["O", 0.2938, 0.626, 0.7532], ["O", 0.6945, 0.547, 0.9148], ["O", 0.1642, 0.8274, 0.9664], ["O", 0.336, 0.2015, 0.7596], ["O", 0.3249, 0.8293, 0.6594]]}, "structure_after_r2scan": {"lattice_angstrom": [[9.228, 5.328, 0.0], [-9.228, 5.328, 0.0], [0.0, 0.0, 47.082]], "sites_fractional": [["Si", 0.9986, 0.5023, 0.5828], ["Si", 0.1674, 0.8317, 0.5822], ["Si", 0.9983, 0.002, 0.5824], ["Si", 0.1685, 0.3321, 0.5821], ["Si", 0.3311, 0.6624, 0.5814], ["Si", 0.3293, 0.1616, 0.582], ["Si", 0.4982, 0.5001, 0.5817], ["Si", 0.668, 0.8322, 0.5817], ["Si", 0.4985, 0.9999, 0.5815], ["Si", 0.6676, 0.3316, 0.5818], ["Si", 0.8292, 0.6615, 0.5824], ["Si", 0.8292, 0.1622, 0.5821], ["C", 0.1656, 0.6653, 0.5686], ["C", 0.3315, 0.9978, 0.5682], ["C", 0.1653, 0.1652, 0.5684], ["C", 0.3322, 0.4979, 0.568], ["C", 0.4994, 0.8317, 0.5695], ["C", 0.4985, 0.3314, 0.57], ["C", 0.6658, 0.6649, 0.5685], ["C", 0.8325, 0.999, 0.5683], ["C", 0.6658, 0.1653, 0.5682], ["C", 0.8326, 0.4989, 0.5685], ["C", 0.9982, 0.8322, 0.5706], ["C", 0.9991, 0.3329, 0.5707], ["Si", 0.1663, 0.6663, 0.5286], ["Si", 0.3328, 0.9995, 0.5285], ["Si", 0.1663, 0.1663, 0.5285], ["Si", 0.3331, 0.4994, 0.5283], ["Si", 0.4999, 0.833, 0.5288], ["Si", 0.4996, 0.3328, 0.529], ["Si", 0.6666, 0.6663, 0.5285], ["Si", 0.8332, 0.9998, 0.5285], ["Si", 0.6666, 0.1664, 0.5284], ["Si", 0.8333, 0.4999, 0.5286], ["Si", 0.9995, 0.8331, 0.5292], ["Si", 0.9998, 0.3334, 0.5293], ["C", 0.1667, 0.5, 0.5153], ["C", 0.3333, 0.8333, 0.5153], ["C", 0.1667, 1.0, 0.5153], ["C", 0.3333, 0.3333, 0.5153], ["C", 0.5, 0.6667, 0.5153], ["C", 0.5, 0.1667, 0.5153], ["C", 0.6667, 0.5, 0.5153], ["C", 0.8333, 0.8333, 0.5153], ["C", 0.6667, 1.0, 0.5153], ["C", 0.8333, 0.3333, 0.5153], ["C", 0.0, 0.6667, 0.5153], ["C", 0.0, 0.1667, 0.5153], ["Si", 0.1667, 0.5, 0.4751], ["Si", 0.3333, 0.8333, 0.4751], ["Si", 0.1667, 1.0, 0.4751], ["Si", 0.3333, 0.3333, 0.4751], ["Si", 0.5, 0.6667, 0.4751], ["Si", 0.5, 0.1667, 0.4751], ["Si", 0.6667, 0.5, 0.4751], ["Si", 0.8333, 0.8333, 0.4751], ["Si", 0.6667, 1.0, 0.4751], ["Si", 0.8333, 0.3333, 0.4751], ["Si", 0.0, 0.6667, 0.4751], ["Si", 0.0, 0.1667, 0.4751], ["C", 0.1667, 0.6667, 0.4617], ["C", 0.3333, 0.0, 0.4617], ["C", 0.1667, 0.1667, 0.4617], ["C", 0.3333, 0.5, 0.4617], ["C", 0.5, 0.8333, 0.4617], ["C", 0.5, 0.3333, 0.4617], ["C", 0.6667, 0.6667, 0.4617], ["C", 0.8333, 0.0, 0.4617], ["C", 0.6667, 0.1667, 0.4617], ["C", 0.8333, 0.5, 0.4617], ["C", 0.0, 0.8333, 0.4617], ["C", 0.0, 0.3333, 0.4617], ["Si", 0.1667, 0.6667, 0.4216], ["Si", 0.3333, 0.0, 0.4216], ["Si", 0.1667, 0.1667, 0.4216], ["Si", 0.3333, 0.5, 0.4216], ["Si", 0.5, 0.8333, 0.4216], ["Si", 0.5, 0.3333, 0.4216], ["Si", 0.6667, 0.6667, 0.4216], ["Si", 0.8333, 0.0, 0.4216], ["Si", 0.6667, 0.1667, 0.4216], ["Si", 0.8333, 0.5, 0.4216], ["Si", 0.0, 0.8333, 0.4216], ["Si", 0.0, 0.3333, 0.4216], ["C", 1.0, 0.5, 0.4084], ["C", 0.1667, 0.8333, 0.4084], ["C", 0.0, 0.0, 0.4084], ["C", 0.1667, 0.3333, 0.4084], ["C", 0.3333, 0.6667, 0.4084], ["C", 0.3333, 0.1667, 0.4084], ["C", 0.5, 0.5, 0.4084], ["C", 0.6667, 0.8333, 0.4084], ["C", 0.5, 1.0, 0.4084], ["C", 0.6667, 0.3333, 0.4084], ["C", 0.8333, 0.6667, 0.4084], ["C", 0.8333, 0.1667, 0.4084], ["Si", 1.0, 0.5, 0.3681], ["Si", 0.1667, 0.8333, 0.3681], ["Si", 0.0, 0.0, 0.3681], ["Si", 0.1667, 0.3333, 0.3681], ["Si", 0.3333, 0.6667, 0.3681], ["Si", 0.3333, 0.1667, 0.3681], ["Si", 0.5, 0.5, 0.3681], ["Si", 0.6667, 0.8333, 0.3681], ["Si", 0.5, 1.0, 0.3681], ["Si", 0.6667, 0.3333, 0.3681], ["Si", 0.8333, 0.6667, 0.3681], ["Si", 0.8333, 0.1667, 0.3681], ["C", 0.1667, 0.6667, 0.3547], ["C", 0.3333, 0.0, 0.3547], ["C", 0.1667, 0.1667, 0.3547], ["C", 0.3333, 0.5, 0.3547], ["C", 0.5, 0.8333, 0.3547], ["C", 0.5, 0.3333, 0.3547], ["C", 0.6667, 0.6667, 0.3547], ["C", 0.8333, 0.0, 0.3547], ["C", 0.6667, 0.1667, 0.3547], ["C", 0.8333, 0.5, 0.3547], ["C", 0.0, 0.8333, 0.3547], ["C", 0.0, 0.3333, 0.3547], ["H", 0.1667, 0.6667, 0.332], ["H", 0.3333, 0.0, 0.332], ["H", 0.1667, 0.1667, 0.332], ["H", 0.3333, 0.5, 0.332], ["H", 0.5, 0.8333, 0.332], ["H", 0.5, 0.3333, 0.332], ["H", 0.6667, 0.6667, 0.332], ["H", 0.8333, 0.0, 0.332], ["H", 0.6667, 0.1667, 0.332], ["H", 0.8333, 0.5, 0.332], ["H", 0.0, 0.8333, 0.332], ["H", 0.0, 0.3333, 0.332], ["Si", 0.0004, 0.4991, 0.0005], ["Si", 0.1675, 0.8352, 0.0008], ["Si", 0.9978, 0.0006, 0.9986], ["Si", 0.1675, 0.3358, 0.9995], ["Si", 0.3346, 0.672, 0.0013], ["Si", 0.3339, 0.1642, 0.9984], ["Si", 0.4999, 0.5016, 0.9993], ["Si", 0.6673, 0.8336, 0.0008], ["Si", 0.5025, 0.001, 0.0011], ["Si", 0.6679, 0.3352, 0.9994], ["Si", 0.8358, 0.6676, 0.0001], ["Si", 0.8359, 0.1695, 0.9999], ["C", 0.166, 0.6667, 0.0138], ["C", 0.3351, 0.0006, 0.0135], ["C", 0.1676, 0.1678, 0.0117], ["C", 0.3342, 0.5022, 0.013], ["C", 0.5021, 0.8349, 0.0141], ["C", 0.4996, 0.3344, 0.0121], ["C", 0.6677, 0.6664, 0.0128], ["C", 0.8325, 0.0012, 0.0133], ["C", 0.6688, 0.1691, 0.0131], ["C", 0.8346, 0.5006, 0.0133], ["C", 0.0003, 0.8357, 0.0133], ["C", 0.0014, 0.3344, 0.0134], ["Si", 0.1661, 0.6663, 0.0537], ["Si", 0.3334, 0.0002, 0.0534], ["Si", 0.1669, 0.1667, 0.0526], ["Si", 0.3334, 0.4999, 0.0533], ["Si", 0.5005, 0.8337, 0.0539], ["Si", 0.4996, 0.3334, 0.0528], ["Si", 0.667, 0.6663, 0.0533], ["Si", 0.8331, 0.0002, 0.0533], ["Si", 0.6672, 0.1672, 0.0533], ["Si", 0.8335, 0.5, 0.0534], ["Si", 0.9999, 0.8339, 0.0532], ["Si", 0.0002, 0.3335, 0.0535], ["C", 0.1667, 0.5, 0.0667], ["C", 0.3333, 0.8333, 0.0667], ["C", 0.1667, 1.0, 0.0667], ["C", 0.3333, 0.3333, 0.0667], ["C", 0.5, 0.6667, 0.0667], ["C", 0.5, 0.1667, 0.0667], ["C", 0.6667, 0.5, 0.0667], ["C", 0.8333, 0.8333, 0.0667], ["C", 0.6667, 1.0, 0.0667], ["C", 0.8333, 0.3333, 0.0667], ["C", 0.0, 0.6667, 0.0667], ["C", 0.0, 0.1667, 0.0667], ["Si", 0.1667, 0.5, 0.107], ["Si", 0.3333, 0.8333, 0.107], ["Si", 0.1667, 1.0, 0.107], ["Si", 0.3333, 0.3333, 0.107], ["Si", 0.5, 0.6667, 0.107], ["Si", 0.5, 0.1667, 0.107], ["Si", 0.6667, 0.5, 0.107], ["Si", 0.8333, 0.8333, 0.107], ["Si", 0.6667, 1.0, 0.107], ["Si", 0.8333, 0.3333, 0.107], ["Si", 0.0, 0.6667, 0.107], ["Si", 0.0, 0.1667, 0.107], ["C", 0.1667, 0.6667, 0.1204], ["C", 0.3333, 0.0, 0.1204], ["C", 0.1667, 0.1667, 0.1204], ["C", 0.3333, 0.5, 0.1204], ["C", 0.5, 0.8333, 0.1204], ["C", 0.5, 0.3333, 0.1204], ["C", 0.6667, 0.6667, 0.1204], ["C", 0.8333, 0.0, 0.1204], ["C", 0.6667, 0.1667, 0.1204], ["C", 0.8333, 0.5, 0.1204], ["C", 0.0, 0.8333, 0.1204], ["C", 0.0, 0.3333, 0.1204], ["Si", 0.1667, 0.6667, 0.1604], ["Si", 0.3333, 0.0, 0.1604], ["Si", 0.1667, 0.1667, 0.1604], ["Si", 0.3333, 0.5, 0.1604], ["Si", 0.5, 0.8333, 0.1604], ["Si", 0.5, 0.3333, 0.1604], ["Si", 0.6667, 0.6667, 0.1604], ["Si", 0.8333, 0.0, 0.1604], ["Si", 0.6667, 0.1667, 0.1604], ["Si", 0.8333, 0.5, 0.1604], ["Si", 0.0, 0.8333, 0.1604], ["Si", 0.0, 0.3333, 0.1604], ["C", 1.0, 0.5, 0.1737], ["C", 0.1667, 0.8333, 0.1737], ["C", 0.0, 0.0, 0.1737], ["C", 0.1667, 0.3333, 0.1737], ["C", 0.3333, 0.6667, 0.1737], ["C", 0.3333, 0.1667, 0.1737], ["C", 0.5, 0.5, 0.1737], ["C", 0.6667, 0.8333, 0.1737], ["C", 0.5, 1.0, 0.1737], ["C", 0.6667, 0.3333, 0.1737], ["C", 0.8333, 0.6667, 0.1737], ["C", 0.8333, 0.1667, 0.1737], ["Si", 1.0, 0.5, 0.2139], ["Si", 0.1667, 0.8333, 0.2139], ["Si", 0.0, 0.0, 0.2139], ["Si", 0.1667, 0.3333, 0.2139], ["Si", 0.3333, 0.6667, 0.2139], ["Si", 0.3333, 0.1667, 0.2139], ["Si", 0.5, 0.5, 0.2139], ["Si", 0.6667, 0.8333, 0.2139], ["Si", 0.5, 1.0, 0.2139], ["Si", 0.6667, 0.3333, 0.2139], ["Si", 0.8333, 0.6667, 0.2139], ["Si", 0.8333, 0.1667, 0.2139], ["C", 0.1667, 0.6667, 0.2273], ["C", 0.3333, 0.0, 0.2273], ["C", 0.1667, 0.1667, 0.2273], ["C", 0.3333, 0.5, 0.2273], ["C", 0.5, 0.8333, 0.2273], ["C", 0.5, 0.3333, 0.2273], ["C", 0.6667, 0.6667, 0.2273], ["C", 0.8333, 0.0, 0.2273], ["C", 0.6667, 0.1667, 0.2273], ["C", 0.8333, 0.5, 0.2273], ["C", 0.0, 0.8333, 0.2273], ["C", 0.0, 0.3333, 0.2273], ["H", 0.1667, 0.6667, 0.25], ["H", 0.3333, 0.0, 0.25], ["H", 0.1667, 0.1667, 0.25], ["H", 0.3333, 0.5, 0.25], ["H", 0.5, 0.8333, 0.25], ["H", 0.5, 0.3333, 0.25], ["H", 0.6667, 0.6667, 0.25], ["H", 0.8333, 0.0, 0.25], ["H", 0.6667, 0.1667, 0.25], ["H", 0.8333, 0.5, 0.25], ["H", 0.0, 0.8333, 0.25], ["H", 0.0, 0.3333, 0.25], ["O", 0.7948, 0.4665, 0.7964], ["O", 0.8199, 0.8255, 0.661], ["O", 0.5007, 0.6583, 0.6617], ["O", 0.3161, 0.6423, 0.616], ["Ga", 0.9966, 0.837, 0.6718], ["O", 0.5186, 0.2183, 0.9141], ["O", 0.455, 0.2592, 0.7087], ["O", 0.7238, 0.6773, 0.8183], ["Ba", 0.1691, 0.1678, 0.7129], ["O", 0.1678, 0.0047, 0.6619], ["O", 0.1691, 0.3572, 0.9644], ["O", 0.8929, 0.5931, 0.7355], ["O", 0.6647, 0.8305, 0.9653], ["Ga", 0.4262, 0.0794, 0.9419], ["Ga", 0.4849, 0.8408, 0.9388], ["Ga", 0.7731, 0.0706, 0.8924], ["Ga", 0.4756, 0.1817, 0.7422], ["Ga", 0.8294, 0.9972, 0.6412], ["Ga", 0.7041, 0.751, 0.7841], ["Ga", 0.9847, 0.3299, 0.9384], ["Ga", 0.662, 0.663, 0.6385], ["O", 0.1635, 0.4766, 0.9194], ["Ga", 0.1676, 0.9099, 0.8001], ["O", 0.3234, 0.3254, 0.6626], ["Ga", 0.1661, 0.1646, 0.6398], ["O", 0.1743, 0.5072, 0.6602], ["O", 0.8094, 0.1414, 0.6169], ["O", 0.4712, 0.6641, 0.9221], ["Ga", 0.2182, 0.8439, 0.8947], ["O", 0.4991, 0.1492, 0.6599], ["Ga", 0.0173, 0.5836, 0.7042], ["O", 0.5384, 0.7849, 0.7893], ["O", 0.506, 0.9949, 0.9661], ["Ga", 0.6609, 0.1595, 0.6392], ["O", 0.3603, 0.903, 0.9214], ["Ga", 0.4915, 0.8283, 0.6697], ["O", 0.7675, 0.9628, 0.8605], ["O", 0.8235, 0.9594, 0.8092], ["O", 0.2913, 0.4066, 0.798], ["Ga", 0.3454, 0.7924, 0.7325], ["O", 0.7507, 0.4256, 0.8491], ["O", 0.1604, 0.8658, 0.7635], ["Ba", 0.7353, 0.124, 0.7148], ["O", 0.1435, 0.0735, 0.8037], ["O", 0.3366, 0.151, 0.964], ["Ga", 0.0105, 0.6722, 0.9504], ["O", 0.4684, 0.2606, 0.8182], ["O", 0.1877, 0.3309, 0.6171], ["O", 0.0391, 0.4671, 0.8586], ["O", 0.9765, 0.1589, 0.7534], ["O", 0.2644, 0.7221, 0.8717], ["O", 0.9402, 0.1612, 0.9146], ["Ga", 0.8012, 0.8353, 0.8429], ["Ga", 0.6403, 0.668, 0.9387], ["O", 0.4946, 0.516, 0.9637], ["Ga", 0.8061, 0.1091, 0.8307], ["O", 0.4976, 0.0141, 0.6161], ["O", 0.9747, 0.8728, 0.7095], ["O", 0.3336, 0.8963, 0.8123], ["Ba", 0.0144, 0.413, 0.7666], ["Ga", 0.5016, 0.9532, 0.7908], ["O", 0.263, 0.4213, 0.8616], ["O", 0.6704, 0.0013, 0.6624], ["O", 0.8086, 0.6393, 0.6176], ["O", 0.6689, 0.33, 0.9652], ["Ga", 0.9755, 0.0486, 0.7826], ["Ga", 0.6545, 0.2991, 0.817], ["O", 0.215, 0.9725, 0.8717], ["O", 0.8542, 0.1769, 0.9648], ["Ga", 0.6818, 0.3754, 0.9283], ["O", 0.7654, 0.1885, 0.864], ["Ga", 0.8618, 0.7164, 0.9014], ["O", 0.4677, 0.9895, 0.7527], ["Ga", 0.0017, 0.7981, 0.7422], ["Ga", 0.1488, 0.3982, 0.8309], ["O", 0.6609, 0.9789, 0.9222], ["Ga", 0.3618, 0.6029, 0.7871], ["Ga", 0.9999, 0.3428, 0.6684], ["O", 0.8498, 0.3794, 0.9134], ["O", 0.979, 0.6464, 0.6683], ["Ga", 0.3197, 0.5224, 0.9457], ["O", 0.9965, 0.1649, 0.6646], ["O", 0.8179, 0.3233, 0.661], ["O", 0.6592, 0.4963, 0.6635], ["O", 0.656, 0.1208, 0.8085], ["O", 0.0487, 0.7331, 0.8207], ["O", 0.4974, 0.5167, 0.6167], ["O", 0.1809, 0.8286, 0.6172], ["Ga", 0.8388, 0.9994, 0.9429], ["O", 0.9819, 0.998, 0.9645], ["O", 0.343, 0.6843, 0.9662], ["Ga", 0.2027, 0.5281, 0.8827], ["O", 0.1754, 0.7492, 0.7151], ["O", 0.67, 0.2953, 0.75], ["O", 0.8707, 0.7339, 0.8625], ["O", 0.9982, 0.5261, 0.618], ["O", 0.6296, 0.5828, 0.7609], ["O", 0.6846, 0.3307, 0.6165], ["Ga", 0.3338, 0.4941, 0.6414], ["Ga", 0.1774, 0.6655, 0.6386], ["O", 0.8, 0.827, 0.919], ["O", 0.9894, 0.3985, 0.7074], ["Ga", 0.3262, 0.2528, 0.7951], ["O", 0.0293, 0.7141, 0.9119], ["O", 0.9969, 0.0238, 0.6174], ["O", 0.3086, 0.1402, 0.6168], ["O", 0.2188, 0.5854, 0.8132], ["O", 0.8851, 0.8533, 0.7657], ["O", 0.9834, 0.25, 0.8152], ["Ga", 0.8495, 0.606, 0.8296], ["Ba", 0.3623, 0.2336, 0.8741], ["O", 0.9996, 0.4994, 0.9645], ["Ga", 0.2112, 0.727, 0.8348], ["Ga", 0.8195, 0.4898, 0.642], ["Ga", 0.8592, 0.3797, 0.8744], ["O", 0.8399, 0.6614, 0.9649], ["O", 0.5059, 0.8336, 0.7095], ["Ga", 0.33, 0.9945, 0.641], ["Ga", 0.4927, 0.3126, 0.6709], ["Ba", 0.6578, 0.677, 0.7081], ["O", 0.6856, 0.8317, 0.6165], ["Ga", 0.7309, 0.4843, 0.7601], ["O", 0.2933, 0.6247, 0.7534], ["O", 0.6945, 0.5471, 0.9151], ["O", 0.163, 0.8266, 0.9664], ["O", 0.3359, 0.2014, 0.7593], ["O", 0.3248, 0.8277, 0.6596]]}, "definitions": "The barrier for holes is the channel's valence edge less the insulator's, and that for electrons is the insulator's conduction edge less the channel's. By our own rule, the glass's valence edge passes over one filled level for every 20 anions, which in oxides usually puts it 0.2 to 0.7 eV under the highest, and with nitrogen can put it further. Its conduction edge passes over up to as many empty levels that are spread over fewer than ten atoms.", "run_times": ["r²SCAN and HSE06 on the channel's crystal (8 atoms): 8 s on 16 vCPUs (Intel Xeon).", "melt, quench and vibrations of the glass with PET-MAD, 6 runs (120 atoms): 2,354 to 5,674 s each on 4 vCPUs (AMD EPYC).", "r²SCAN relaxation of the glass in the DFT code, 6 runs (120 atoms): 189 to 920 s each on 16 vCPUs (AMD EPYC, Intel Xeon).", "levels of the glass in the DFT code, once with HSE06 and twice with dielectric-dependent PBE0, 6 runs (120 atoms): 683 to 1,660 s each on 16 vCPUs (Intel Xeon).", "melt and quench of the insulator on the channel with PET-MAD, 10 runs (295 atoms): 1,328 to 2,209 s each on 16 vCPUs (AMD EPYC).", "r²SCAN relaxation of the stack in the DFT code, 10 runs (391 atoms): 235 to 447 s each on 16 vCPUs (Intel Xeon)."]}